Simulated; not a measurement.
{"material": "amorphous SiO₂/largely crystalline HfO₂ with an oxide layer of 50% B and 50% Ca, at 10.9×10¹⁴ cations/cm²", "family": "thinner and thicker dipole layers between amorphous silica and largely crystalline hafnia", "design": {"dopant": "B", "codopant": "Ca", "share": 50, "cations": 12}, "added_cations_1e14_per_cm2": {"B": 5.44, "Ca": 5.44}, "method": "Learned potentials made this structure. NEP89 quenched the two films, and PET-MAD relaxed them, and then, with every mass set to 25 u, melted the middle of the stack at 5000 K, held it at 3200 K for 4.5 ps, cooled it to 1400 K in 9 ps and then to 100 K, and relaxed it. r²SCAN at 500 eV (PAW, Γ point, dipole correction) then relaxed it for up to 12 steps, towards 0.12 eV/Å. Atoms tagged 0 stayed where the potentials put them, and those tagged 2 moved as one body. The undoped stacks' and crystalline oxides' values were calculated beforehand in the DFT code, with the same PAW files. A threshold shift is the vacuum step of a blank, which is the same stack with a layer of HfO₂, less this stack's. The blank's layer has as many cations as this one. What HSE06 adds to the blank is taken from a blank with eight. No cell was tested for whether bonds still join the silica to the hafnia.", "check_against_measurements": "At this dose the method failed its check. With La, Al and Y, mean shifts from the blank were 0.37 V off, where predicting no shift gives 0.29, though the three came out in the measured order. From the stack with no layer, which wasn't the check's zero, they were 0.20 V off. The measured values were interpolated or scaled from other doses, and the other elements and quantities are unchecked at this one. No measured shift was compared for B. No measured shift was compared for Ca.", "limits": "There is no silicon channel, gate metal or fixed charge, and the layer was put at the interface by hand. The potentials have no explicit long-range electrostatics. PET-MAD's energies favour large dipoles more than r²SCAN's do, so it probably exaggerates differences between layers. The slab's free faces can set its gap. The melt's height is fixed by an assumed volume for each oxide, which the added thickness mostly repeats.", "note": "This is one small glass. Its step scatters from glass to glass by 0.6 to 1.2 V, depending on the layer, so only the mean of many is a prediction. A state's shares are as the DFT code divides it among the atoms, and another division would give other shares.", "zero_of_the_shifts": "The blank only adds HfO₂ to HfO₂, which should shift nothing, yet its vacuum step lies 0.41 ± 0.05 V from that of the stack with no layer, for an unknown cause. So the zero of these shifts is unsure by about that much, and those from the blank were mostly more negative than the measured ones.", "threshold_shift_of_all_cells_V": {"mean": -0.853, "standard_error": 0.074, "cells": 128, "mean_from_the_stack_with_no_layer": -0.443}, "r2SCAN": {"vacuum_step_hafnia_less_silica_eV": 0.646, "slab_gap_eV": 3.597, "highest_filled_state_shares": {"Si": 0.0, "O": 0.94, "Hf": 0.04, "B": 0.0, "Ca": 0.02}, "lowest_empty_state_shares": {"Si": 0.27, "O": 0.7, "Hf": 0.0, "B": 0.01, "Ca": 0.03}, "threshold_shift_V": -1.909, "largest_force_left_eV_per_angstrom": 2.626, "dopants": {"B": {"effective_coordination_number": 2.78, "oxygen_bond_angstrom": 1.37, "share_of_its_oxygens_on_Si": 0.44, "share_of_its_oxygens_on_Hf": 0.25}, "Ca": {"effective_coordination_number": 4.72, "oxygen_bond_angstrom": 2.334, "share_of_its_oxygens_on_Si": 0.29, "share_of_its_oxygens_on_Hf": 0.52}}, "Si_O_Si_bridges": 43, "oxygens_on_one_Si": 10, "O_O_bonds": 0}, "structure_from_the_learned_potentials": {"cell_angstrom": [10.5, 10.5, 30.0], "elements": "Si Si O O Si O Si O Si Si O O O O O O Si O O Si O O Si O O O O O Si O O O O Si O O Si Si O O Si O Si Si O O Si Si O O O O O O Si O O O O O O O Si O O Si O Si Si O O Si O O O Hf Hf O Hf Hf O Hf Hf O O O O O O Hf O O O O O O O O O Hf Hf O O O Hf Hf O O O Hf O O O O Hf O Hf O O Hf Hf O Hf Hf Hf Hf O O O O O Hf O Hf O O O O O Hf O O O Hf B O O B Ca O B Ca O O Ca B O Ca O Ca O O O B Ca O O O B O O", "tags": "101011110001111000100001101100000001100111100011101010011100011000010001112212221112122122111221222121121112122221211122121121211122221121211122111111111111111111111111111", "positions_angstrom": [[9.727, 3.874, 11.927], [3.743, 7.962, 6.325], [9.536, 8.172, 13.06], [6.683, 7.696, 8.22], [9.102, 6.824, 12.227], [1.155, 7.54, 9.75], [5.855, 9.635, 12.297], [2.751, 5.617, 9.436], [7.82, 4.75, 7.378], [2.595, 2.684, 7.655], [5.491, 1.182, 6.492], [3.945, 1.406, 15.232], [4.935, 5.727, 12.876], [4.926, 0.145, 13.178], [5.304, 9.648, 10.778], [7.615, 5.301, 8.897], [2.109, 6.927, 8.635], [10.08, 1.79, 8.491], [6.078, 6.704, 10.639], [6.416, 6.373, 9.105], [4.412, 10.348, 8.454], [3.906, 3.559, 7.974], [4.159, 0.345, 6.917], [7.438, 9.772, 12.519], [5.437, 8.119, 12.79], [9.396, 4.462, 7.215], [6.402, 2.249, 11.528], [4.154, 1.401, 10.594], [6.806, 7.455, 6.608], [1.114, 6.364, 7.503], [6.284, 1.548, 8.988], [2.072, 2.208, 9.091], [2.573, 7.153, 5.473], [4.028, 4.717, 9.095], [5.128, 5.672, 8.442], [0.027, 3.488, 10.533], [10.132, 8.125, 9.738], [6.64, 1.864, 7.423], [7.368, 5.939, 6.353], [6.34, 3.886, 13.226], [1.298, 10.047, 11.172], [9.997, 5.45, 12.399], [8.75, 9.571, 13.501], [9.496, 8.738, 6.68], [3.752, 9.564, 6.025], [1.523, 3.654, 6.981], [4.818, 0.129, 14.874], [0.584, 2.145, 9.768], [4.827, 3.843, 10.257], [0.493, 5.216, 5.285], [7.582, 6.514, 12.728], [6.892, 3.44, 7.146], [10.062, 2.79, 13.059], [9.544, 8.254, 8.242], [1.056, 6.641, 5.911], [9.147, 7.209, 10.641], [10.394, 9.517, 10.503], [0.939, 1.164, 11.044], [3.296, 7.754, 7.89], [2.926, 1.389, 6.764], [8.011, 1.134, 7.025], [9.618, 0.419, 13.397], [5.466, 2.312, 10.223], [10.473, 7.84, 5.728], [5.292, 7.533, 5.993], [9.605, 1.288, 6.997], [10.063, 10.273, 6.615], [4.072, 10.372, 9.996], [0.107, 3.94, 6.277], [7.954, 8.522, 6.138], [10.096, 2.412, 5.889], [6.063, 6.702, 12.244], [3.345, 2.15, 20.403], [8.494, 9.28, 20.825], [1.918, 4.019, 22.898], [8.638, 0.518, 24.28], [7.066, 2.462, 19.231], [4.636, 7.524, 22.704], [3.391, 0.52, 24.289], [6.052, 2.27, 23.179], [8.318, 7.45, 18.952], [1.882, 9.244, 19.245], [1.759, 2.49, 19.154], [9.889, 4.022, 22.693], [0.51, 2.318, 21.057], [9.888, 0.521, 22.697], [4.687, 2.273, 24.656], [5.811, 9.208, 20.986], [4.637, 0.524, 22.701], [0.805, 5.77, 23.179], [0.506, 4.098, 19.137], [0.487, 7.542, 19.122], [8.561, 2.15, 20.536], [9.886, 7.521, 22.694], [1.917, 7.522, 22.899], [5.796, 2.38, 21.001], [9.935, 2.273, 24.654], [7.495, 9.271, 24.703], [7.494, 5.766, 24.708], [7.121, 9.216, 19.301], [6.052, 9.27, 23.181], [4.03, 3.817, 13.961], [2.053, 2.315, 17.245], [2.244, 2.27, 24.715], [9.646, 7.546, 20.623], [9.839, 0.48, 20.57], [3.245, 5.76, 20.856], [2.246, 9.271, 24.714], [3.262, 9.22, 20.894], [3.39, 7.52, 24.291], [7.167, 0.52, 22.888], [4.637, 4.028, 22.704], [1.917, 0.52, 22.901], [1.572, 9.067, 17.235], [0.804, 2.27, 23.183], [5.782, 5.764, 21.029], [7.096, 5.825, 19.487], [3.072, 4.204, 18.888], [9.936, 9.266, 24.654], [8.641, 7.517, 24.28], [9.637, 4.022, 20.593], [7.494, 2.268, 24.702], [4.504, 0.405, 20.448], [4.363, 7.514, 20.603], [0.803, 9.269, 23.182], [1.781, 5.806, 19.371], [7.167, 4.02, 22.889], [7.066, 9.124, 17.092], [8.86, 10.412, 18.711], [0.885, 0.588, 19.208], [7.164, 7.518, 22.896], [3.39, 4.02, 24.29], [9.936, 5.768, 24.651], [8.64, 4.018, 24.278], [0.525, 5.785, 21.043], [6.358, 0.113, 15.359], [4.687, 5.771, 24.665], [8.258, 9.21, 15.031], [2.244, 5.771, 24.71], [4.399, 4.003, 20.503], [0.538, 9.262, 21.031], [8.486, 5.827, 20.952], [4.689, 9.273, 24.66], [6.05, 5.768, 23.187], [7.219, 9.666, 15.877], [4.048, 9.272, 15.227], [8.247, 4.216, 19.064], [8.917, 0.793, 17.546], [3.148, 1.881, 13.075], [8.057, 1.837, 17.588], [5.055, 4.42, 13.38], [3.639, 3.384, 16.343], [9.771, 0.403, 16.599], [1.412, 5.772, 17.157], [3.134, 8.051, 13.624], [2.153, 6.293, 16.293], [1.807, 9.498, 12.565], [1.518, 0.526, 16.148], [2.588, 9.81, 10.164], [4.24, 8.554, 17.327], [3.074, 7.433, 18.949], [6.154, 0.55, 19.182], [8.136, 3.804, 11.653], [10.489, 1.528, 13.512], [9.811, 8.65, 17.236], [2.997, 6.631, 15.421], [5.758, 4.11, 18.95], [3.615, 10.301, 18.697], [6.981, 3.322, 12.168], [5.748, 7.529, 19.017], [1.202, 1.433, 14.049]]}, "structure_after_r2SCAN": {"cell_angstrom": [10.5, 10.5, 30.0], "elements": "Si Si O O Si O Si O Si Si O O O O O O Si O O Si O O Si O O O O O Si O O O O Si O O Si Si O O Si O Si Si O O Si Si O O O O O O Si O O O O O O O Si O O Si O Si Si O O Si O O O Hf Hf O Hf Hf O Hf Hf O O O O O O Hf O O O O O O O O O Hf Hf O O O Hf Hf O O O Hf O O O O Hf O Hf O O Hf Hf O Hf Hf Hf Hf O O O O O Hf O Hf O O O O O Hf O O O Hf B O O B Ca O B Ca O O Ca B O Ca O Ca O O O B Ca O O O B O O", "tags": "101011110001111000100001101100000001100111100011101010011100011000010001112212221112122122111221222121121112122221211122121121211122221121211122111111111111111111111111111", "positions_angstrom": [[9.732, 3.768, 12.023], [3.743, 7.962, 6.325], [9.634, 8.082, 12.935], [6.683, 7.696, 8.22], [9.131, 6.732, 12.167], [1.154, 7.542, 9.738], [5.972, 9.652, 12.228], [2.754, 5.618, 9.431], [7.82, 4.75, 7.378], [2.595, 2.684, 7.655], [5.491, 1.182, 6.492], [4.352, 1.738, 14.966], [4.848, 5.864, 12.777], [5.095, 0.185, 13.096], [5.309, 9.601, 10.742], [7.615, 5.301, 8.897], [2.109, 6.927, 8.635], [10.08, 1.79, 8.491], [6.082, 6.763, 10.621], [6.416, 6.373, 9.105], [4.412, 10.348, 8.454], [3.906, 3.559, 7.974], [4.159, 0.345, 6.917], [7.58, 9.732, 12.267], [5.572, 8.169, 12.834], [9.396, 4.462, 7.215], [6.452, 2.205, 11.479], [4.158, 1.376, 10.586], [6.806, 7.455, 6.608], [1.114, 6.364, 7.503], [6.284, 1.548, 8.988], [2.072, 2.208, 9.091], [2.573, 7.153, 5.473], [4.028, 4.717, 9.095], [5.128, 5.672, 8.442], [-0.058, 3.404, 10.568], [10.124, 8.099, 9.737], [6.64, 1.864, 7.423], [7.368, 5.939, 6.353], [6.022, 3.879, 13.09], [1.306, 9.993, 11.164], [10.016, 5.368, 12.386], [8.818, 9.482, 13.349], [9.496, 8.738, 6.68], [3.752, 9.564, 6.025], [1.523, 3.654, 6.981], [4.928, 0.292, 14.789], [0.581, 2.116, 9.783], [4.829, 3.829, 10.239], [0.493, 5.216, 5.285], [7.608, 6.44, 12.679], [6.892, 3.44, 7.146], [10.213, 2.704, 13.125], [9.544, 8.254, 8.242], [1.056, 6.641, 5.911], [9.168, 7.103, 10.576], [10.378, 9.475, 10.528], [0.955, 1.109, 11.025], [3.296, 7.754, 7.89], [2.926, 1.389, 6.764], [8.011, 1.134, 7.025], [9.689, 0.331, 13.314], [5.464, 2.299, 10.224], [10.473, 7.84, 5.728], [5.292, 7.533, 5.993], [9.605, 1.288, 6.997], [10.063, 10.273, 6.615], [4.077, 10.342, 9.998], [0.107, 3.94, 6.277], [7.954, 8.522, 6.138], [10.096, 2.412, 5.889], [6.096, 6.738, 12.232], [3.646, 1.514, 20.118], [8.799, 8.606, 20.521], [2.236, 3.354, 22.554], [8.955, -0.147, 23.935], [7.391, 1.801, 18.841], [4.954, 6.858, 22.36], [3.709, -0.145, 23.945], [6.37, 1.604, 22.835], [8.627, 6.799, 18.591], [2.207, 8.552, 18.985], [2.057, 1.813, 18.875], [10.206, 3.357, 22.349], [0.806, 1.633, 20.668], [10.205, -0.144, 22.353], [5.005, 1.608, 24.311], [6.112, 8.574, 20.665], [4.954, -0.142, 22.357], [1.122, 5.105, 22.835], [0.85, 3.479, 18.787], [0.794, 6.872, 18.792], [8.87, 1.461, 20.141], [10.204, 6.856, 22.35], [2.235, 6.857, 22.555], [6.108, 1.698, 20.629], [10.253, 1.607, 24.309], [7.813, 8.606, 24.359], [7.812, 5.101, 24.364], [7.4, 8.551, 19.01], [6.37, 8.605, 22.837], [3.584, 3.971, 13.44], [2.162, 1.698, 16.955], [2.562, 1.605, 24.37], [9.936, 6.863, 20.3], [10.115, -0.214, 20.222], [3.552, 5.101, 20.498], [2.563, 8.606, 24.37], [3.57, 8.572, 20.538], [3.707, 6.855, 23.947], [7.484, -0.145, 22.544], [4.955, 3.362, 22.36], [2.234, -0.145, 22.557], [1.906, 8.107, 16.809], [1.122, 1.604, 22.839], [6.095, 5.126, 20.699], [7.392, 5.14, 19.148], [3.373, 3.532, 18.541], [10.254, 8.601, 24.31], [8.958, 6.851, 23.936], [9.959, 3.368, 20.232], [7.811, 1.602, 24.358], [4.822, -0.2, 20.132], [4.695, 6.857, 20.27], [1.121, 8.604, 22.838], [2.109, 5.172, 19.063], [7.485, 3.355, 22.545], [7.04, 8.542, 16.78], [9.148, 9.674, 18.362], [1.155, -0.138, 18.825], [7.481, 6.853, 22.551], [3.707, 3.355, 23.946], [10.253, 5.102, 24.306], [8.958, 3.352, 23.934], [0.827, 5.132, 20.699], [6.377, -0.089, 15.371], [5.004, 5.106, 24.321], [8.162, 8.98, 14.744], [2.561, 5.106, 24.366], [4.73, 3.344, 20.173], [0.867, 8.575, 20.67], [8.783, 5.145, 20.597], [5.006, 8.607, 24.316], [6.367, 5.102, 22.842], [7.206, 9.325, 15.688], [3.848, 9.643, 15.15], [8.598, 3.552, 18.699], [9.258, 0.04, 17.205], [3.161, 1.808, 12.96], [8.45, 1.127, 17.223], [4.755, 4.486, 13.105], [3.072, 3.45, 16.026], [10.09, -0.43, 16.266], [2.096, 5.36, 16.748], [3.284, 8.056, 13.658], [2.624, 6.605, 16.39], [1.866, 9.406, 12.517], [1.81, -0.166, 15.954], [2.586, 9.794, 10.128], [4.66, 8.199, 16.987], [3.42, 6.831, 18.611], [6.435, -0.109, 18.824], [8.122, 3.741, 11.944], [10.596, 1.401, 13.536], [10.076, 7.881, 16.979], [3.611, 6.833, 15.554], [6.135, 3.506, 18.708], [3.803, 9.769, 18.362], [6.87, 3.287, 12.219], [6.075, 6.894, 18.727], [1.307, 1.242, 14.056]]}, "run_times": ["melt and quench of 2 cells with the learned potential PET-MAD, 64 runs (171 atoms): 2,069 to 6,524 s each on 4 vCPUs (AMD EPYC, Intel Xeon).", "r²SCAN relaxation, 128 runs (171 atoms): 123 to 849 s each on 16 vCPUs (AMD EPYC, Intel Xeon).", "HSE06 single point, 4 runs (171 atoms): 473 to 707 s each on 16 vCPUs (AMD EPYC)."]}